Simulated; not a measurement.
{"material": "amorphous SiO₂/largely crystalline HfO₂ with an oxide layer of Ti, at 10.9×10¹⁴ cations/cm²", "family": "thinner and thicker dipole layers between amorphous silica and largely crystalline hafnia", "design": {"dopant": "Ti", "codopant": null, "share": 50, "cations": 12}, "added_cations_1e14_per_cm2": {"Ti": 10.88}, "method": "Learned potentials made this structure. NEP89 quenched the two films, and PET-MAD relaxed them, and then, with every mass set to 25 u, melted the middle of the stack at 5000 K, held it at 3200 K for 4.5 ps, cooled it to 1400 K in 9 ps and then to 100 K, and relaxed it. r²SCAN at 500 eV (PAW, Γ point, dipole correction) then relaxed it for up to 12 steps, towards 0.12 eV/Å. Atoms tagged 0 stayed where the potentials put them, and those tagged 2 moved as one body. The undoped stacks' and crystalline oxides' values were calculated beforehand in the DFT code, with the same PAW files. A threshold shift is the vacuum step of a blank, which is the same stack with a layer of HfO₂, less this stack's. The blank's layer has as many cations as this one. What HSE06 adds to the blank is taken from a blank with eight. No cell was tested for whether bonds still join the silica to the hafnia.", "check_against_measurements": "At this dose the method failed its check. With La, Al and Y, mean shifts from the blank were 0.37 V off, where predicting no shift gives 0.29, though the three came out in the measured order. From the stack with no layer, which wasn't the check's zero, they were 0.20 V off. The measured values were interpolated or scaled from other doses, and the other elements and quantities are unchecked at this one. Measured with Ti alone, in other stacks: about +0.25 V for 1 nm of its oxide (Maeng et al., Applied Physics Letters 96, 082905, 2010).", "limits": "There is no silicon channel, gate metal or fixed charge, and the layer was put at the interface by hand. The potentials have no explicit long-range electrostatics. PET-MAD's energies favour large dipoles more than r²SCAN's do, so it probably exaggerates differences between layers. The slab's free faces can set its gap. The melt's height is fixed by an assumed volume for each oxide, which the added thickness mostly repeats.", "note": "This is one small glass. Its step scatters from glass to glass by 0.6 to 1.2 V, depending on the layer, so only the mean of many is a prediction. A state's shares are as the DFT code divides it among the atoms, and another division would give other shares.", "zero_of_the_shifts": "The blank only adds HfO₂ to HfO₂, which should shift nothing, yet its vacuum step lies 0.41 ± 0.05 V from that of the stack with no layer, for an unknown cause. So the zero of these shifts is unsure by about that much, and those from the blank were mostly more negative than the measured ones. This layer's mean shift is negative from the blank and positive from the stack with no layer, so the calculation doesn't show which way it moves a threshold.", "threshold_shift_of_all_cells_V": {"mean": -0.198, "standard_error": 0.073, "cells": 126, "mean_from_the_stack_with_no_layer": 0.211}, "r2SCAN": {"vacuum_step_hafnia_less_silica_eV": -1.829, "slab_gap_eV": 3.042, "highest_filled_state_shares": {"O": 0.96, "Si": 0.0, "Hf": 0.03, "Ti": 0.01}, "lowest_empty_state_shares": {"O": 0.2, "Si": 0.01, "Hf": 0.01, "Ti": 0.79}, "threshold_shift_V": 0.024, "largest_force_left_eV_per_angstrom": 0.118, "dopants": {"Ti": {"effective_coordination_number": 4.85, "oxygen_bond_angstrom": 1.91, "share_of_its_oxygens_on_Si": 0.34, "share_of_its_oxygens_on_Hf": 0.46}}, "Si_O_Si_bridges": 41, "oxygens_on_one_Si": 14, "O_O_bonds": 0}, "structure_from_the_learned_potentials": {"cell_angstrom": [10.5, 10.5, 30.0], "elements": "O O Si O O O O Si O O O Si O O O Si O Si Si O O O O O O O Si O Si Si O O O Si O O Si O Si O Si O O O O Si O O Si O Si O O O O Si O O Si O O Si Si O O Si Si O Si Si O O O O Hf O O O O O O O O O Hf Hf O Hf Hf O O Hf O Hf O O O Hf O Hf Hf O O O O O O Hf Hf O O O Hf Hf O O Hf O Hf O O Hf O O O Hf O O O O Hf Hf O Hf O O O Hf O O O O Hf Hf Ti O O O O O Ti O O O Ti O O Ti O O O O O O Ti O Ti O O O O Ti O Ti Ti O Ti Ti O Ti", "tags": "100010011000011001001011001001101010111110011001111100111000010011110011221211122212221211122112112121212221221112121211222212211112221121112121111111111111111111111111111111111111", "positions_angstrom": [[6.432, 9.134, 9.903], [10.329, 9.98, 5.455], [3.38, 1.358, 6.158], [6.757, 5.049, 8.352], [0.654, 9.39, 10.039], [6.169, 8.656, 5.654], [4.841, 9.188, 7.837], [5.0, 7.541, 13.775], [8.016, 6.059, 12.56], [3.032, 5.545, 5.229], [8.821, 7.913, 5.531], [7.364, 7.682, 6.198], [7.902, 3.769, 6.383], [8.148, 7.216, 10.206], [2.803, 1.883, 10.21], [0.332, 0.782, 6.273], [10.494, 8.426, 7.563], [4.068, 2.068, 9.199], [10.331, 9.633, 8.652], [9.469, 2.91, 8.379], [8.982, 4.72, 10.333], [4.723, 3.605, 8.979], [4.818, 6.263, 9.692], [5.025, 0.791, 9.623], [10.488, 4.592, 6.675], [1.016, 7.548, 5.264], [10.037, 3.724, 9.638], [3.54, 8.05, 5.892], [9.413, 3.357, 6.818], [4.055, 7.25, 10.757], [10.32, 4.659, 12.601], [0.295, 0.471, 7.876], [0.183, 2.572, 10.535], [10.304, 8.426, 5.933], [10.362, 6.803, 11.302], [1.853, 0.997, 5.837], [0.806, 1.522, 14.067], [9.234, 9.358, 12.478], [3.511, 1.589, 15.253], [4.603, 4.874, 13.515], [1.651, 2.418, 11.208], [9.912, 2.078, 5.951], [6.963, 6.157, 5.894], [4.785, 1.11, 14.336], [0.793, 4.707, 9.164], [3.625, 4.202, 5.996], [1.872, 6.428, 7.395], [1.479, 8.504, 12.87], [7.714, 8.435, 9.259], [3.934, 8.791, 10.223], [5.643, 4.851, 9.563], [1.3, 1.53, 12.501], [3.558, 1.579, 7.765], [3.666, 2.724, 5.306], [6.222, 10.365, 16.21], [5.011, 9.674, 9.378], [5.355, 9.086, 14.04], [4.324, 0.111, 5.691], [2.386, 6.914, 5.911], [5.187, 4.408, 6.363], [7.48, 7.823, 7.797], [8.77, 10.056, 13.892], [4.714, 9.126, 6.235], [2.556, 3.998, 7.219], [0.411, 3.005, 14.636], [8.846, 6.117, 11.171], [5.928, 10.495, 14.582], [2.236, 3.89, 11.523], [6.7, 4.818, 6.74], [1.29, 4.928, 7.631], [6.197, 4.528, 11.06], [8.788, 9.64, 9.125], [6.545, 5.791, 24.706], [1.294, 8.545, 22.946], [1.938, 5.455, 17.607], [1.286, 5.818, 22.754], [6.638, 4.938, 17.087], [7.338, 0.359, 13.824], [8.772, 5.088, 15.224], [4.798, 8.547, 22.934], [4.797, 0.572, 22.749], [6.545, 0.541, 24.702], [1.91, 5.609, 13.465], [3.042, 5.793, 24.7], [10.047, 9.665, 23.243], [8.293, 1.828, 24.339], [5.26, 2.589, 18.935], [8.293, 7.077, 24.336], [1.434, 0.431, 20.655], [1.368, 9.53, 19.247], [1.452, 8.724, 15.601], [4.794, 1.83, 24.332], [4.793, 3.296, 22.943], [0.855, 9.546, 17.307], [6.242, 4.301, 21.171], [10.044, 8.23, 24.771], [4.578, 10.496, 19.082], [8.043, 0.439, 20.396], [6.542, 8.232, 24.758], [4.863, 2.477, 20.915], [4.794, 7.082, 24.327], [6.593, 9.65, 21.104], [6.542, 2.982, 24.767], [6.862, 1.924, 21.047], [1.29, 3.293, 22.943], [10.042, 5.788, 24.706], [8.3, 8.542, 22.945], [8.392, 7.083, 20.763], [10.04, 4.412, 23.236], [10.041, 2.98, 24.764], [9.453, 9.639, 17.438], [8.713, 2.188, 19.308], [8.194, 3.644, 20.54], [3.041, 4.413, 23.236], [1.542, 7.427, 18.019], [3.048, 8.232, 24.757], [1.583, 7.58, 20.064], [10.048, 0.54, 24.715], [10.118, 2.317, 17.746], [2.927, 1.912, 20.814], [3.042, 2.981, 24.763], [3.047, 9.664, 23.232], [8.3, 0.566, 22.758], [4.796, 5.817, 22.75], [6.206, 7.089, 20.834], [1.293, 1.828, 24.335], [3.049, 0.54, 24.7], [3.251, 3.19, 15.098], [3.84, 5.3, 16.579], [3.512, 4.324, 21.094], [7.606, 9.133, 17.248], [6.544, 4.413, 23.237], [8.291, 3.289, 22.943], [1.291, 7.079, 24.335], [9.931, 10.319, 21.035], [7.124, 0.157, 18.58], [8.292, 5.816, 22.754], [1.76, 3.636, 20.026], [3.652, 7.19, 20.35], [1.529, 5.61, 19.721], [1.29, 0.57, 22.754], [10.024, 4.062, 21.137], [6.551, 9.665, 23.232], [4.953, 8.839, 20.147], [4.898, 4.062, 17.621], [3.019, 9.547, 21.133], [3.039, 3.858, 18.453], [5.748, 2.774, 16.507], [4.908, 7.256, 12.159], [2.572, 6.664, 10.97], [6.35, 4.987, 12.881], [2.131, 0.899, 14.763], [3.597, 7.153, 14.524], [8.405, 8.879, 14.991], [0.022, 4.823, 14.345], [8.566, 2.59, 16.464], [10.276, 7.484, 20.883], [8.299, 6.86, 14.796], [5.272, 5.405, 18.971], [6.341, 6.668, 14.238], [8.084, 7.952, 19.042], [1.401, 5.616, 15.678], [0.74, 1.946, 19.559], [0.845, 0.984, 17.067], [7.32, 3.661, 15.828], [6.962, 3.722, 13.968], [1.418, 5.457, 11.735], [5.725, 8.035, 18.315], [10.01, 0.542, 14.277], [10.142, 6.927, 14.297], [8.062, 5.454, 19.584], [6.815, 6.489, 18.278], [0.483, 4.057, 17.927], [0.204, 8.641, 11.655], [1.552, 7.471, 14.428], [7.687, 7.146, 16.637], [3.331, 4.986, 14.747], [4.866, 5.815, 20.739], [3.818, 1.066, 16.77], [5.356, 0.98, 17.794]]}, "structure_after_r2SCAN": {"cell_angstrom": [10.5, 10.5, 30.0], "elements": "O O Si O O O O Si O O O Si O O O Si O Si Si O O O O O O O Si O Si Si O O O Si O O Si O Si O Si O O O O Si O O Si O Si O O O O Si O O Si O O Si Si O O Si Si O Si Si O O O O Hf O O O O O O O O O Hf Hf O Hf Hf O O Hf O Hf O O O Hf O Hf Hf O O O O O O Hf Hf O O O Hf Hf O O Hf O Hf O O Hf O O O Hf O O O O Hf Hf O Hf O O O Hf O O O O Hf Hf Ti O O O O O Ti O O O Ti O O Ti O O O O O O Ti O Ti O O O O Ti O Ti Ti O Ti Ti O Ti", "tags": "100010011000011001001011001001101010111110011001111100111000010011110011221211122212221211122112112121212221221112121211222212211112221121112121111111111111111111111111111111111111", "positions_angstrom": [[6.469, 9.105, 9.901], [10.329, 9.98, 5.455], [3.38, 1.358, 6.158], [6.757, 5.049, 8.352], [0.762, 9.388, 9.963], [6.169, 8.656, 5.654], [4.841, 9.188, 7.837], [5.311, 7.631, 13.685], [8.291, 6.123, 12.551], [3.032, 5.545, 5.229], [8.821, 7.913, 5.531], [7.364, 7.682, 6.198], [7.902, 3.769, 6.383], [8.25, 7.214, 10.174], [2.903, 1.792, 10.201], [0.332, 0.782, 6.273], [10.494, 8.426, 7.563], [4.134, 2.05, 9.174], [10.331, 9.633, 8.652], [9.469, 2.91, 8.379], [9.08, 4.698, 10.377], [4.723, 3.605, 8.979], [4.891, 6.275, 9.675], [5.147, 0.81, 9.553], [10.488, 4.592, 6.675], [1.016, 7.548, 5.264], [10.093, 3.69, 9.636], [3.54, 8.05, 5.892], [9.413, 3.357, 6.818], [4.196, 7.304, 10.739], [10.578, 4.633, 12.603], [0.295, 0.471, 7.876], [0.305, 2.55, 10.5], [10.304, 8.426, 5.933], [10.539, 6.795, 11.208], [1.853, 0.997, 5.837], [1.14, 1.588, 14.086], [9.558, 9.434, 12.397], [3.898, 1.658, 15.193], [4.882, 4.922, 13.388], [1.785, 2.434, 11.156], [9.912, 2.078, 5.951], [6.963, 6.157, 5.894], [5.153, 1.201, 14.244], [0.823, 4.702, 9.164], [3.625, 4.202, 5.996], [1.872, 6.428, 7.395], [1.8, 8.545, 12.739], [7.754, 8.427, 9.251], [3.992, 8.837, 10.224], [5.676, 4.842, 9.564], [1.494, 1.628, 12.502], [3.558, 1.579, 7.765], [3.666, 2.724, 5.306], [6.663, 10.501, 16.089], [5.07, 9.69, 9.359], [5.7, 9.168, 13.972], [4.324, 0.111, 5.691], [2.386, 6.914, 5.911], [5.187, 4.408, 6.363], [7.48, 7.823, 7.797], [9.114, 10.149, 13.798], [4.714, 9.126, 6.235], [2.556, 3.998, 7.219], [0.784, 3.065, 14.714], [9.016, 6.151, 11.106], [6.298, 10.584, 14.472], [2.421, 3.908, 11.367], [6.7, 4.818, 6.74], [1.29, 4.928, 7.631], [6.34, 4.554, 11.02], [8.808, 9.652, 9.15], [7.176, 6.016, 24.54], [1.926, 8.77, 22.779], [2.462, 5.664, 17.496], [1.918, 6.043, 22.588], [7.134, 5.02, 17.005], [7.688, 0.447, 13.685], [9.144, 5.179, 15.145], [5.43, 8.772, 22.767], [5.428, 0.797, 22.582], [7.176, 0.766, 24.535], [2.184, 5.586, 13.376], [3.674, 6.018, 24.534], [10.679, 9.89, 23.077], [8.924, 2.053, 24.172], [5.815, 2.801, 18.798], [8.925, 7.302, 24.169], [2.043, 0.659, 20.472], [1.965, 9.745, 19.085], [1.826, 8.823, 15.441], [5.426, 2.055, 24.166], [5.425, 3.521, 22.777], [1.383, 9.709, 17.159], [6.848, 4.5, 21.006], [10.676, 8.455, 24.604], [5.195, 10.78, 19.073], [8.647, 0.644, 20.194], [7.174, 8.458, 24.591], [5.47, 2.644, 20.773], [5.426, 7.307, 24.161], [7.248, 9.83, 20.94], [7.174, 3.207, 24.601], [7.476, 2.113, 20.88], [1.922, 3.518, 22.776], [10.673, 6.013, 24.54], [8.932, 8.767, 22.779], [8.986, 7.312, 20.586], [10.671, 4.637, 23.069], [10.672, 3.205, 24.597], [9.988, 9.701, 17.282], [9.333, 2.392, 19.17], [8.802, 3.848, 20.386], [3.672, 4.638, 23.069], [2.13, 7.643, 17.881], [3.679, 8.457, 24.59], [2.186, 7.81, 19.916], [10.679, 0.765, 24.548], [10.684, 2.555, 17.583], [3.513, 2.148, 20.713], [3.673, 3.206, 24.596], [3.679, 9.89, 23.066], [8.931, 0.791, 22.591], [5.427, 6.042, 22.584], [6.809, 7.28, 20.658], [1.924, 2.054, 24.168], [3.68, 0.766, 24.533], [3.607, 3.255, 15.07], [4.307, 5.43, 16.411], [4.127, 4.542, 20.948], [8.112, 9.274, 17.085], [7.176, 4.639, 23.071], [8.922, 3.514, 22.777], [1.923, 7.304, 24.168], [10.547, 10.557, 20.862], [7.698, 0.357, 18.384], [8.923, 6.042, 22.588], [2.322, 3.861, 19.95], [4.255, 7.413, 20.234], [2.139, 5.839, 19.594], [1.921, 0.795, 22.588], [10.647, 4.271, 20.964], [7.182, 9.89, 23.066], [5.561, 9.054, 20.024], [5.379, 4.221, 17.495], [3.626, 9.76, 20.981], [3.563, 4.043, 18.339], [6.166, 2.891, 16.382], [5.136, 7.348, 12.079], [2.714, 6.713, 10.961], [6.626, 5.021, 12.824], [2.525, 0.964, 14.672], [3.899, 7.222, 14.403], [8.738, 8.968, 14.884], [0.393, 4.879, 14.312], [9.011, 2.706, 16.403], [10.869, 7.714, 20.721], [8.657, 6.929, 14.648], [5.77, 5.634, 18.808], [6.61, 6.723, 14.153], [8.644, 8.125, 18.866], [1.8, 5.788, 15.596], [1.362, 2.176, 19.373], [1.323, 1.147, 16.933], [7.772, 3.757, 15.737], [7.305, 3.786, 13.895], [1.598, 5.455, 11.658], [6.285, 8.253, 18.189], [10.34, 0.606, 14.278], [10.47, 7.0, 14.157], [8.639, 5.647, 19.429], [7.34, 6.647, 18.154], [0.99, 4.307, 17.797], [0.469, 8.623, 11.584], [1.914, 7.542, 14.311], [8.126, 7.247, 16.506], [3.655, 5.04, 14.653], [5.444, 6.019, 20.586], [4.269, 1.132, 16.699], [5.886, 1.162, 17.646]]}, "run_times": ["melt and quench of 2 cells with the learned potential PET-MAD, 64 runs (180 atoms): 2,387 to 5,662 s each on 4 vCPUs (AMD EPYC, Intel Xeon).", "r²SCAN relaxation, 128 runs (180 atoms): 97 to 650 s each on 16 vCPUs (AMD EPYC, Intel Xeon).", "HSE06 single point, 4 runs (180 atoms): 464 to 600 s each on 16 vCPUs (AMD EPYC)."]}